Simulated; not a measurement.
{"formula": "TaNiAl", "space_group": "Amm2", "property": "orbital make-up of the electronic states", "method": {"name": "r²SCAN, with Löwdin's projections of the states", "program": "our DFT code", "known_error": "In our tests on 61 crystals, our DFT code and VASP agreed within 0.05 eV on a centre and 1 point on a share nine times in ten, but another choice of orbitals often changes a share by 10 to 60% of itself, and typically moves a centre by 0.1 eV, or by 0.3 for an early metal's d and 0.7 for a metal's p."}, "notes": ["Our DFT code projects the states on free atoms' orbitals, made orthogonal by Löwdin's method, and our own script averages over energy, so counts and shares are approximate.", "A shell's centre is the mean energy of the middle 80% of its filled states, over all its element's atoms, and its marks are the means around their 10% and 90% points. Its count includes its share of the bonds, so a formally empty shell has one too.", "Energies are from the Fermi level, and states are counted down to −12 eV, or −17 for Ta 5d and Al 3p. A shell may have gaps between its marks, so its centre is a mean and needn't be a level. Weight in a distant band can pull a mark far out, and the centre too.", "Densities of states are of both spins, and are converged to about 5%, except beside narrow peaks and in dips. Those at the Fermi level are averaged over about 0.1 eV, so beside a steep edge they take in its tail.", "The rest of the states lies in shells that aren't named, such as most elements' outer s, or in no orbital, as between the atoms. Most metals' empty p shells aren't projected on, so their neighbours' counts and shares take in part of that weight.", "These states are calculated without spin–orbit coupling, which would split Ta 5d."], "caution": "The crystal's structure or ground state is in some doubt; see the notes after the results.", "values": {"filled_shells": {"Ta 5d": {"electrons_per_atom": 4.1, "centre_eV": -2.17, "lower_mark_eV": -5.1, "upper_mark_eV": -0.3}, "Ni 3d": {"electrons_per_atom": 8.8, "centre_eV": -2.42, "lower_mark_eV": -3.9, "upper_mark_eV": -1.0}, "Al 3p": {"electrons_per_atom": 2.5, "centre_eV": -3.74, "lower_mark_eV": -7.5, "upper_mark_eV": -0.9}}, "states_at_the_fermi_level_per_eV_per_atom": 0.77, "mean_states_per_eV_per_atom_in_ranges_from_the_fermi_level": {"−1.5 to 0 eV": 0.96, "−0.3 to 0 eV": 0.76, "0 to 0.3 eV": 0.67, "0 to 1.5 eV": 0.48}, "shares_at_the_fermi_level_percent": {"Ta 5d": 52, "Ni 3d": 32, "Al 3p": 8, "the rest": 8}, "states_at_the_fermi_level_per_eV_per_atom_of_its_element": {"Ta 5d": 1.19, "Ni 3d": 0.75, "Al 3p": 0.19}}, "structure": {"cell": {"a": 7.958, "b": 4.99, "c": 8.407}, "sites": [["Ta", "4c", 0.1784, 0, 0], ["Ta", "4c", 0.3033, 0, 0.3286], ["Ni", "2a", 0, 0, 0.4927], ["Ni", "2b", 0.5, 0, 0.8236], ["Ni", "4d", 0, 0.2407, 0.2496], ["Al", "4c", 0.2374, 0, 0.6701], ["Al", "4e", 0.5, 0.2427, 0.0697]], "relaxed_in": "r²SCAN", "starting_structure": "a calculated one from the Materials Project"}, "ground_state": {"method": "r²SCAN", "program": "our DFT code", "energy_above_hull_meV_per_atom": 34, "magnetic_order": "antiferromagnetic", "kind_of_order_is_decided_in_this_method": false}, "notes_on_the_results": {"notes": ["Within 1.5 eV of the Fermi level the density of states, per eV and atom and averaged over about 0.1 eV, is highest (1.37) at −1.35 eV. Within 1.5 eV of the Fermi level it is lowest (0.28) at +1.40 eV.", "The remaining notes are on the crystal's structure and ground state.", "The crystal lies 34 meV per atom above another structure of this formula, one from Alexandria in space group Imma.", "The magnetic order is undecided, since the lowest states are too close to rank with confidence. DFT often gives a metal weak moments that the real one lacks, so this one's may not be real."]}, "run_times": {"this_property": ["Our DFT code, r²SCAN single point with density of states (24 atoms, 192 k-points, 1,125-point k-mesh for the density of states, spin-polarised): 7.5 min on 16 vCPUs (Intel Xeon)."]}}